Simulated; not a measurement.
{"formula": "BaLaAgS3", "space_group": "Pnma", "property": "band gap", "method": {"name": "HSE06, without phonons or spin–orbit coupling, but for the values that name the coupling", "program": "dft", "known_error": "In our tests on 80 compounds of Cu or Ag, HSE06 missed the measured gap by 0.35 eV on average, and was usually too narrow."}, "caution": "The crystal's structure or ground state is in some doubt; see the notes after the results.", "values": {"band_gap_eV": 2.39, "gap_type": "direct", "valence_top_at": "Γ", "conduction_bottom_at": "Γ", "least_direct_gap_eV": 2.39, "band_gap_with_spin_orbit_eV": 2.39}, "structure": {"cell": {"a": 11.448, "b": 4.367, "c": 11.967}, "sites": [["Ag", "4c", 0.2522, 0.25, 0.2163], ["Ba", "4c", 0.1837, 0.25, 0.4993], ["La", "4c", 0.0095, 0.25, 0.8176], ["S", "4c", 0.1017, 0.25, 0.0586], ["S", "4c", 0.2766, 0.25, 0.8127], ["S", "4c", 0.4598, 0.25, 0.149]], "relaxed_in": "r²SCAN+rVV10", "starting_structure": "a calculated one from the Open Quantum Materials Database"}, "ground_state": {"method": "r²SCAN+rVV10", "program": "dft", "energy_above_hull_meV_per_atom": 13, "band_gap_eV": 1.84, "magnetic_order": "none"}, "notes_on_the_results": {"notes": ["Spin–orbit coupling doesn't change the gap in r²SCAN on this structure, and so is taken not to change HSE06's.", "The remaining notes are on the crystal's structure and ground state.", "The crystal lies 13 meV per atom above another structure of this formula, one from OQMD in space group Pnma too but with its atoms arranged differently."]}, "run_times": {"this_property": ["HSE06 single point with band energies (24 atoms, 24 k-points, bands at 3 k-points): 50 s on 32 vCPUs (Intel Xeon).", "r²SCAN single point (24 atoms, 20 k-points): 28 s on 4 vCPUs (Intel Xeon).", "r²SCAN single point (24 atoms, 84 k-points): 28 s on 16 vCPUs (Intel Xeon).", "r²SCAN single point with band energies (24 atoms, 20 k-points, bands at 54 k-points): 27 s on 16 vCPUs (Intel Xeon).", "r²SCAN single point with band energies, 2 runs (24 atoms, 20 k-points): 30 s (bands at 4 k-points) and 46 s (bands at 8 k-points) on 4 vCPUs (Intel Xeon).", "r²SCAN+SOC single point with band energies (24 atoms, 20 k-points, with a search for the band edges over many further k-points): 62 s on 16 vCPUs (Intel Xeon).", "Together these used 65 vCPU-minutes.", "Of these, the runs added for a study of the band edges with spin–orbit coupling (methods run: r²SCAN, r²SCAN+SOC) used 38 vCPU-minutes.", "A calculation may also rest on runs that weren't added for it."]}}